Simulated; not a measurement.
{"formula": "ZrIrPdGa", "space_group": "F-43m", "property": "Bader charges", "method": {"name": "r²SCAN, with Bader's analysis of the density", "program": "our DFT code", "known_error": "In our tests on over 100 crystals, our DFT code's and VASP's mean charges of an element differed by 0.01 e in the median, and by about 0.3 e at most, in perchlorates, where our DFT code's match a calculation with all the electrons."}, "notes": ["A Bader charge is not an oxidation state: in a salt it's usually smaller, and in an alloy it also counts how the atoms share the space.", "Our own script averages the atoms' charges, and gives any maximum of the density on a bond between two like atoms of a non-metal or metalloid to those atoms.", "Electrons between the atoms, as in an electride, count as an atom's unless the density has a maximum there.", "The values leave out spin–orbit coupling."], "values": {"mean_charges_e": {"Zr": 1.77, "Ir": -1.49, "Pd": -0.68, "Ga": 0.4}, "mean_basin_volumes_Å3": {"Zr": 12.2, "Ir": 22.0, "Pd": 17.5, "Ga": 13.1}}, "structure": {"cell": {"a": 6.375}, "sites": [["Zr", "4a", 0, 0, 0], ["Ir", "4c", 0.25, 0.25, 0.25], ["Pd", "4d", 0.75, 0.75, 0.75], ["Ga", "4b", 0.5, 0.5, 0.5]], "relaxed_in": "r²SCAN", "starting_structure": "a calculated one from the Alexandria database"}, "ground_state": {"method": "r²SCAN", "program": "our DFT code", "energy_above_hull_meV_per_atom": 96, "magnetic_order": "none"}, "run_times": {"this_property": ["Our DFT code, r²SCAN single point with Bader charges (4 atoms, 15×15×15 k-mesh): 25 s on 4 vCPUs (Intel Xeon)."]}}